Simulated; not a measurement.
{"formula": "KIn3Cl4", "space_group": "P2/c", "property": "Bader charges", "method": {"name": "r²SCAN+rVV10, with Bader's analysis of the density", "program": "our DFT code", "known_error": "In our tests on over 100 crystals, our DFT code's and VASP's mean charges of an element differed by 0.01 e in the median, and by about 0.3 e at most, in perchlorates, where our DFT code's match a calculation with all the electrons."}, "notes": ["A Bader charge is not an oxidation state: in a salt it's usually smaller, and in an alloy it also counts how the atoms share the space.", "Our own script averages the atoms' charges, and gives any maximum of the density on a bond between two like atoms of a non-metal or metalloid to those atoms.", "The remaining notes are on the crystal's structure and ground state.", "The gap of a halide in r²SCAN+rVV10 is typically 25 to 35% too narrow, by our tests."], "values": {"mean_charges_e": {"K": 0.85, "In": 0.74, "Cl": -0.77}, "mean_basin_volumes_Å3": {"K": 20.7, "In": 29.5, "Cl": 31.3}}, "structure": {"cell": {"a": 7.966, "b": 8.074, "c": 7.465, "beta": 102.15}, "sites": [["K", "2e", 0, 0.1257, 0.25], ["In", "2e", 0, 0.6707, 0.25], ["In", "2f", 0.5, 0.384, 0.25], ["In", "2f", 0.5, 0.8266, 0.25], ["Cl", "4g", 0.1978, 0.4274, 0.4471], ["Cl", "4g", 0.2939, 0.0645, 0.0479]], "relaxed_in": "r²SCAN+rVV10", "starting_structure": "a calculated one from the Alexandria database"}, "ground_state": {"method": "r²SCAN+rVV10", "program": "our DFT code", "energy_above_hull_meV_per_atom": 57, "magnetic_order": "none"}, "run_times": {"this_property": ["Our DFT code, r²SCAN+rVV10 single point with Bader charges (16 atoms, 90 k-points): 27 s on 16 vCPUs (Intel Xeon)."]}}